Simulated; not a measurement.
{"material": "amorphous Zr₆₀Si₂₇Sr₁₃ oxide", "nominal_atomic_percent": {"O": 65.16, "Si": 9.41, "Sr": 4.53, "Zr": 20.91}, "how_its_cells_were_made": "The learned potential PET-MAD-S 1.6 cooled 6 melts of about 100 atoms (starting temperature 3900 to 4300 K) at 86 to 96 K/ps, with its pressure corrected to DFT's, to 45% of their starting temperature, and then to 300 K in a few ps. VASP, in r²SCAN+rVV10 without spin, then relaxed each glass's atoms and volume at 0 K. Springs kept the hot anions from pairing. So fast a quench leaves more disorder than a real glass has, and the composition may really crystallise or unmix.", "cell": "Number 6 of 6. One cell's values scatter about the glass's.", "atoms_in_the_cell": {"O": 66, "Si": 10, "Sr": 4, "Zr": 21}, "structure": {"method": "A learned potential's quench, last relaxed in r²SCAN+rVV10 by our DFT code.", "cubic_cell_side_angstrom": 11.023, "positions_angstrom": {"O": [[6.28, 4.37, 9.4], [5.43, 3.49, 6.44], [2.97, 3.6, 10.83], [4.92, 3.45, 3.86], [3.25, 7.2, 6.14], [1.3, 8.5, 7.43], [0.37, 2.9, 9.73], [3.69, 0.22, 4.3], [9.09, 8.77, 1.77], [7.74, 9.61, 7.78], [5.53, 5.74, 5.15], [6.51, 1.85, 9.77], [3.44, 8.15, 1.19], [8.98, 6.29, 5.79], [6.77, 6.67, 8.05], [5.19, 0.06, 8.76], [10.29, 5.43, 10.1], [4.47, 5.73, 7.98], [10.9, 0.21, 2.66], [6.32, 9.45, 10.77], [1.57, 3.3, 7.21], [7.55, 0.45, 0.91], [5.08, 9.31, 5.19], [5.03, 8.63, 8.03], [2.47, 10.45, 2.02], [0.64, 8.15, 9.91], [4.01, 2.51, 8.16], [7.28, 10.4, 3.64], [2.83, 4.42, 5.28], [2.98, 9.74, 9.43], [5.8, 0.57, 6.08], [3.45, 10.55, 6.93], [10.08, 4.13, 3.65], [0.52, 10.93, 10.49], [3.51, 0.94, 10.83], [0.62, 8.54, 1.43], [10.28, 2.34, 5.69], [5.81, 8.2, 2.31], [7.04, 7.96, 5.66], [9.87, 5.78, 1.82], [0.35, 3.64, 1.24], [9.16, 8.75, 4.72], [5.26, 10.79, 1.8], [1.08, 10.0, 4.66], [2.9, 2.23, 2.11], [1.54, 2.53, 4.18], [5.5, 6.77, 10.27], [7.97, 3.07, 1.86], [7.85, 6.68, 3.48], [1.31, 5.17, 3.16], [3.69, 5.62, 2.21], [8.89, 0.17, 5.94], [6.65, 5.26, 1.33], [0.6, 6.05, 5.9], [8.05, 2.35, 7.36], [10.37, 7.11, 7.95], [5.22, 2.47, 0.91], [1.71, 5.93, 8.77], [7.33, 3.83, 4.51], [8.78, 8.08, 10.1], [1.19, 6.18, 0.66], [2.98, 8.11, 3.79], [8.68, 3.1, 10.37], [0.47, 7.58, 3.74], [10.12, 4.53, 7.21], [10.2, 1.27, 8.05]], "Si": [[3.58, 2.34, 0.62], [4.44, 10.73, 5.64], [5.75, 5.8, 8.97], [9.32, 1.52, 6.67], [8.29, 7.36, 4.83], [5.84, 4.17, 5.02], [4.12, 9.92, 8.33], [0.93, 7.33, 8.51], [10.97, 4.67, 2.39], [10.23, 6.05, 6.75]], "Sr": [[10.13, 9.8, 8.53], [9.99, 1.59, 0.82], [1.89, 1.31, 8.75], [6.41, 1.62, 3.11]], "Zr": [[7.36, 9.98, 5.62], [5.63, 0.38, 10.85], [4.15, 9.45, 2.81], [1.96, 7.07, 2.31], [9.73, 3.29, 8.79], [5.14, 7.26, 6.39], [7.04, 8.42, 9.16], [10.22, 7.13, 0.19], [5.93, 1.95, 7.86], [0.6, 3.8, 5.51], [3.4, 4.15, 7.17], [1.19, 4.63, 10.44], [6.91, 3.47, 0.14], [10.53, 9.27, 3.15], [5.13, 6.66, 1.26], [1.62, 8.03, 5.42], [1.83, 9.72, 0.13], [3.04, 3.91, 3.33], [1.65, 0.6, 3.51], [8.19, 4.77, 2.93], [7.3, 9.66, 1.73]]}}, "density": {"method": "The volume that VASP's r²SCAN+rVV10 gave after the learned potential's quench.", "known_error": "It was 4% from the measured density (root mean square) in 45 oxide glasses and dense films.", "g_per_cm3": 4.47}, "thermal_conductivity": {"method": "Calculated by the harmonic theory of Allen and Feldman, in r²SCAN+rVV10 without spin, by our plane-wave PAW DFT code. That relaxed the cell's atoms again at its volume, to 0.003 eV/Å, and found its force constants by perturbation theory, at 500 eV and Γ. They were interpolated to 4×4×4 wavevectors, with the long-ranged forces of the Born charges. A mode's diffusivity sums its couplings to the others by the heat flux, and we gave that sum's delta function a Gaussian's standard deviation of 1.2 meV, which is four spacings of the lower half of the modes. The modes have Bose–Einstein statistics, and the structure is frozen at every temperature. Anharmonicity, the long free paths of sound waves, any electrons' heat and a film's interfaces are left out.", "known_error": "It usually reads low, and it failed its check on films. For about 55 bulk oxide glasses at room temperature, it gave a median 0.8 of the measured value, and 0.65 to 1.1 for eight in ten. About a quarter of those were measured as diffusivities, which we multiplied by our own heat capacities. For 19 oxide and nitride films the median was 0.8 too, but that range was 0.5 to 1.6, and it predicted the changes between one laboratory's films no better than assuming none. In–Zn and In–Ga–Zn oxides read 0.45 to 0.75, and no oxide of Hf or Zr could be checked. Other temperatures are nearly unchecked, and the cold values can be much lower still, as Si₃N₄'s was at 100 K.", "at_300_k_w_per_m_k": 0.805, "along_x_y_and_z_at_300_k_w_per_m_k": [0.781, 0.78, 0.854], "by_temperature_w_per_m_k": {"100 K": 0.418, "150 K": 0.572, "200 K": 0.678, "250 K": 0.752, "300 K": 0.805, "400 K": 0.873, "500 K": 0.912, "600 K": 0.937}}, "dielectric_response": {"method": "Perturbation theory in r²SCAN+rVV10 by our DFT code, on a shifted 2×2×2 mesh, with the ions' part from the harmonic modes at Γ. One soft mode can dominate that part in a cell.", "known_error": "These weren't themselves checked against measurements. In 356 oxide cells both constants were a median 2% above those of a method in VASP, whose static constant erred by about 25% against measured oxides. That one was 1.6 to 1.8 times too high for five of nine films with much La or Zr, and only 0.4 to 0.6 of the four highest measured constants, those of Nb₂O₅, SrTa₂O₆, LaLuO₃ and a bismuth borate.", "electronic_dielectric_constant": 3.72, "static_dielectric_constant": 16.1, "mean_born_charges_e": {"O": -2.25, "Si": 3.38, "Sr": 2.61, "Zr": 4.97}}, "run_times": ["r²SCAN+rVV10 relaxation, perturbation theory with a field and Allen–Feldman sums in our DFT code (101 atoms): 511 s on 16 vCPUs (AMD EPYC)."]}